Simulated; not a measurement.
{"step": "SiHCl3* → SiCl3* + H*", "covered_by": "Cl*, 10 in the cell, or 6.3 a nm²", "face": "PtSi(011)", "about": "Part of a network of reactions for the thermal atomic layer deposition of PtSi on itself. The slab was cut from the crystal at rev-vdW-DF2's lattice (a = 5.657, b = 3.626, c = 5.967 Å), and is 8.2 Å thick, with its lowest 50% of atoms held and Si outermost. In rev-vdW-DF2 it had the lowest surface energy of 37 endings of 9 low-index faces that aren't polar, each in its smallest cell, at chemical potentials midway between those of the film's equilibria with its two neighbouring solids. In rev-vdW-DF2's tests of this slab with Cl, CO and an adatom, a finer k-mesh than the energies' moved an energy of adsorption by up to 0.02 eV (1.4%), and more held layers by 0.11 eV (9.7%), where the percentages are of those energies' mean size.", "method": "Plane-wave PAW DFT in our DFT code. rev-vdW-DF2 made the structures and vibrations, from starts that learned potentials proposed, and r²SCAN+rVV10, optB88-vdW and RPBE are single points on those structures. optB88-vdW is close kin to rev-vdW-DF2, so their agreement shows little. RPBE has no dispersion, so it binds large fragments too weakly, to the slab and to each other. A star marks what is adsorbed. Energies are electronic, with no zero-point energy unless they say so. PET-MAD ran with D3 dispersion. The slab is Pt48Si48, with its lowest 48 atoms held, in a cell of 1.58 nm² by 27.5 Å, with a dipole correction. Its k-mesh is 2×2 shifted for structures and 2×2 shifted for energies, which are extrapolated from a Gaussian smearing of 0.2 eV. Each energy had a search for lower electronic states. rev-vdW-DF2's also tested for a magnet, and the other methods have spin only where it found one. In a bond or a structure the slab's atoms are marked (s) and the layer's (l), and z is from the slab's highest atom under the layer alone. Atoms count as bonded within 1.22 times the sum of their covalent radii plus 0.1 Å, and hollows of different stacking aren't told apart. Wavenumbers are with the slab held still, so by the reduced mass the stretch of a bond to one of its atoms is too low, by up to about half where that atom is much the lighter. The layer is held still too, so the stretch of a heavy atom's bond to one of its light atoms can be several times too low. The layer's copies are spectators, and whatever the equation names is added to them. Every structure has that same count, which stay whole on the slab but are arranged anew, and its energy is taken against the layer alone, as its own search arranged it, which needn't be the lowest way. What is added can squeeze the spectators into the rest of a small cell, which can cost more than on a wide face at this coverage. Only a metal atom that is added, bare or in a complex, may bond to spectators, and not if one of its ligands is their like. Any other bond to one counts as another species, and so as another step. Whether such a layer would form, or last at a process's temperature, isn't tested here. Each reactant and product is at its lowest found, in a cell of its own with the whole layer. But SiHCl3* was sought by landing the free molecule, so a lower form may lie behind a barrier. A path may pass through such a form, and the values still count from the given one.", "the_layer_alone_in_rev-vdW-DF2": {"copies_by_their_bonds": {"Cl to 1 Si": 8, "Cl to 1 Pt and 1 Si": 2}}, "search": "The learned potential PET-MAD began 18 scans and 40 guesses with the bonds half made, tried tops in 96 further arrangements of the spectators, and refined the lowest. A further search put DFT's top on the clean face among the spectators. DFT tried only the lowest few paths, and a lower one may exist. Moves between sites, of the spectators too, are taken to be faster than the step.", "known_errors": ["Against 15 barriers of small molecules on Ru, Rh, Ir and NiAl, derived from measurements (three are those of functionals that match molecular beams, one of them RPBE), the mean absolute error was 0.41 eV (46% of the mean size) in rev-vdW-DF2, 0.50 (55%) in r²SCAN+rVV10, 0.35 (39%) in optB88-vdW and 0.16 (18%) in RPBE. On average rev-vdW-DF2 put the 7 from the gas 0.56 eV (77%) too low, the 5 splittings on the surface 0.29 eV (31%) too low and the 3 recombinations 0.28 eV (22%) too high. In rev-vdW-DF2, 29 differences between them of over 0.2 eV (0.87 on average) were 58% off, and 86% had the right sign. So rev-vdW-DF2 missed our pass mark (0.2 eV and 25%, with differences under 50% off and 85% right in sign). RPBE met it. Trends between faces are barely tested. No measured case had a halogen, a precursor or a large ligand, or was on Mo or a silicide.", "That check is of clean faces. Among spectators only two values were checked, water's binding among O on Ru and CO's barrier to burning among O on Rh (with 0.44 of a layer, against the measured 0.5), and the mean absolute error was 0.18 eV (20% of the mean size) in rev-vdW-DF2, 0.33 (37%) in r²SCAN+rVV10, 0.18 (21%) in optB88-vdW and 0.27 (30%) in RPBE. These are too few for a pass.", "A lower arrangement may exist. A fragment that is no step's reactant has seldom had such a start.", "Of 161 random states and tops on covered faces, a search twice as long from another seed found one lower by over 0.1 eV for 29 (18%), by 1.12 eV at most, and only a higher one for 25. It found one for 1 of the 2 that had none.", "In 14 random cases with no spin in the narrower cells, VASP's r²SCAN+rVV10 gave the saddles' heights over their two ends within 0.008 eV of this program's on average (1.0% of their mean size), and 0.04 eV at worst."], "outcome": "The top is a saddle that was converged on DFT's forces, with a negative curvature along its mode. DFT relaxations from its two sides gave the structures before and after it. Those could stop at 0.05 eV/Å, so either may be a shelf and no true minimum.", "top_above_the_reactants_eV": {"covered": {"rev-vdW-DF2": 1.42, "r²SCAN+rVV10": 1.48, "optB88-vdW": 1.46, "RPBE": 2.39, "range": "0.97 eV, 57% of their mean size (0.06 eV without RPBE)"}, "clean": {"rev-vdW-DF2": 0.31, "r²SCAN+rVV10": 0.29, "optB88-vdW": 0.38, "RPBE": 0.34}}, "top_above_the_free_molecule_eV": {"covered": {"rev-vdW-DF2": 1.11, "r²SCAN+rVV10": 1.13, "optB88-vdW": 1.0, "RPBE": 2.62, "range": "1.62 eV, 111% of their mean size (0.13 eV without RPBE)", "signs": "agree"}, "clean": {"rev-vdW-DF2": -0.07, "r²SCAN+rVV10": -0.12, "optB88-vdW": -0.11, "RPBE": 0.57}}, "rise_of_the_top_from_the_clean_face_eV": {"rev-vdW-DF2": 1.18, "r²SCAN+rVV10": 1.25, "optB88-vdW": 1.11, "RPBE": 2.05, "range": "0.94 eV, 67% of their mean size (0.14 eV without RPBE)", "signs": "agree"}, "rates": {"about": "By transition-state theory, at kT/h over the highest in free energy of the top and the two sides, with no tunnelling, diffusion or count of equivalent paths. Where two fragments meet, a constant is per site, and is to be multiplied by both coverages. The adsorbate's atoms vibrate harmonically on a rigid slab, with imaginary modes and those under 50 cm⁻¹ raised to that, which understates the entropy of what is loosely bound. They leave out the layer's own vibrations and the entropy of its arrangements. The products apart have no energy here, so no rise to them is counted.", "°C": [200, 300, 400], "forward": {"rev-vdW-DF2_zero_point_change_to_the_top_eV": -0.05, "rev-vdW-DF2_prefactor_over_the_top_at_300_°C_per_s": "1.9e+11", "log10_rate_constant_per_s": {"rev-vdW-DF2": [-3.3, -0.8, 1.0], "r²SCAN+rVV10": [-3.9, -1.2, 0.6], "optB88-vdW": [-3.7, -1.1, 0.8], "RPBE": [-13.6, -9.2, -6.2], "range": [10.3, 8.4, 7.2], "range_without_RPBE": [0.6, 0.4, 0.4]}}, "from_the_gas": {"about": "Of an ideal gas that is trapped at every collision, and then either leaves or takes this step, on 15 sites a nm². It assumes a free way to where the path begins, which may be a ready hole in the layer, so the real chance may be orders of magnitude lower.", "collisions_per_site_and_s_at_10_Pa": [6900.0, 6300.0, 5800.0], "log10_chance_per_collision_if_the_way_in_is_free": {"rev-vdW-DF2": [-16.6, -14.4, -12.9], "r²SCAN+rVV10": [-16.8, -14.6, -13.0], "optB88-vdW": [-15.5, -13.5, -12.1], "RPBE": [-32.7, -27.7, -24.2], "range": [17.2, 14.2, 12.1], "range_without_RPBE": [1.3, 1.1, 0.9]}}}, "in_rev-vdW-DF2": {"apart": {"SiHCl3*": "it lies clear of the slab", "H*": "H to 1 Pt"}, "along_the_path": {"before": {"eV_against_the_top_on_the_structures_mesh": -1.36, "parting_Si2–H3_Å": 1.47, "bonded": "it lies clear of the slab"}, "top": {"eV_against_the_top_on_the_structures_mesh": 0.0, "parting_Si2–H3_Å": 1.74, "bonded": "Si to 1 Pt; H to 1 Pt"}, "after": {"eV_against_the_top_on_the_structures_mesh": -0.37, "parting_Si2–H3_Å": 2.41, "bonded": "Si to 1 Pt; H to 2 Pt"}}, "at_the_top": {"bonds_to_the_slab_Å": {"Si2–Pt(s)": [2.81], "H3–Pt(s)": [1.68]}, "own_bonds_Å": {"Cl1–Si2": 2.05, "Si2–H3": 1.74, "Si2–Cl4": 2.05, "Si2–Cl5": 2.04}, "bader_charge_e": 0.09, "bader_charges_e": {"Cl1": -0.69, "Si2": 2.48, "H3": -0.28, "Cl4": -0.7, "Cl5": -0.72}, "work_function_eV": {"the_layer_alone": 5.53, "with_it": 5.39}, "wavenumbers_cm-1": "162i 67 70 97 104 109 160 192 202 399 452 549 567 744 1689", "to_the_nearest_spectators_Å": ["Cl1–Cl(l) 3.20", "Cl5–Cl(l) 3.32", "Si2–Cl(l) 3.33"], "structure_Å": "Cl1 0.00 0.00 3.27; Si2 1.20 -1.04 1.98; H3 1.92 -1.00 0.39; Cl4 3.10 -0.78 2.70; Cl5 0.58 -2.98 2.14; Pt(s) 0.81 -0.43 -0.74; Cl(l) -2.54 -0.67 1.44; Cl(l) 3.71 -3.96 1.65; Cl(l) 1.64 2.25 1.71"}}, "notes": ["In RPBE the reactant lies above the free molecule at this structure, so barriers and rates from that state mean little there."], "notes_on_the_results": {"doubts": ["H*, with the layer, moves an atom of the slab by about 0.88 Å, so it doesn't simply lie on the face as that was cut.", "The top, with the layer, moves an atom of the slab by about 0.8 Å, so it doesn't simply lie on the face as that was cut."]}, "run_times": ["a search for a fragment's layers with the learned potential PET-MAD (120 atoms): 2,849 s on 16 vCPUs (AMD EPYC).", "anneals by molecular dynamics, and relaxations with a learned potential, and not DFT (106 atoms): 111 s on one shared H100.", "relaxations with a learned potential, and not DFT (106 atoms): 1 s on one shared H100.", "rev-vdW-DF2 relaxation of a slab in our DFT code, 5 runs (106 atoms): 118 to 346 s each on 16 vCPUs (AMD EPYC, Intel Xeon).", "rev-vdW-DF2 single point on a slab in our DFT code, with a search for lower electronic states, 4 runs (106 to 111 atoms): 56 to 1,029 s each on 16 vCPUs (AMD EPYC, Intel Xeon).", "a search for a fragment's poses with the learned potential PET-MAD (101 atoms): 455 s on 16 vCPUs (AMD EPYC).", "a search for a step's saddles with the learned potential PET-MAD, 3 runs (101 to 111 atoms): 740 to 3,346 s each on 16 vCPUs (AMD EPYC, Intel Xeon).", "a search for a fragment's poses among spectators with the learned potential PET-MAD (111 atoms): 642 s on 16 vCPUs (AMD EPYC).", "rev-vdW-DF2 search for a saddle and its ends in our DFT code, with the learned potential PET-MAD choosing the steps (111 atoms): 1,407 s on 16 vCPUs (Intel Xeon).", "r²SCAN+rVV10 single point on a slab in our DFT code, with a search for lower electronic states, 2 runs (106 to 111 atoms): 271 to 319 s each on 16 vCPUs (AMD EPYC, Intel Xeon).", "optB88-vdW single point on a slab in our DFT code, with a search for lower electronic states, 2 runs (106 to 111 atoms): 74 to 131 s each on 16 vCPUs (AMD EPYC, Intel Xeon).", "RPBE single point on a slab in our DFT code, with a search for lower electronic states, 2 runs (106 to 111 atoms): 32 to 40 s each on 16 vCPUs (AMD EPYC).", "rev-vdW-DF2 force constants of an adsorbate by finite differences in our DFT code (111 atoms): 1,211 s on 16 vCPUs (Intel Xeon)."]}